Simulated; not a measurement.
{"formula": "Hf8Si", "space_group": "I4/mmm", "property": "optical response and colour of a metal", "method": {"name": "r²SCAN", "program": "dft", "known_error": "In our tests on 21 metals, its reflectance near 633 nm missed the measured one by 4 percentage points in the median, but by 19 to 28 in copper, TiN and AuAl₂, and in an earlier test by 38 in VN."}, "notes": ["The spectrum is that of independent particles, without local fields or spin–orbit coupling. The free electrons' damping isn't calculated, but taken as 0.1 eV. The transitions between bands are smeared by 0.1 eV, and their lifetimes, which would smooth peaks and dips, are left out.", "A reflectance is a flat surface's at normal incidence, and the colour is that of its mirror reflection in daylight. They and ε are means over polarisations. The film is free-standing and has that mean ε, and the sunlight is AM1.5G. The sphere is far smaller than the wavelength, and a value for a range is a mean over photon energy.", "The lowest plasmon is taken as the first energy at which ε₁ rises through zero with an ε₂ under 2, or under 5 if that zero is sharp. The strongest peak of energy loss can lie far higher. Over 8 eV ε₁ often grazes zero, so the plasmon can be many eV wide, and another zero could have counted. Its energy hasn't been tested against measurement."], "structure": {"cell": {"a": 9.376, "c": 4.28}, "sites": [["Hf", "8h", 0.3381, 0.3381, 0], ["Hf", "8i", 0.3285, 0, 0], ["Si", "2a", 0, 0, 0]], "relaxed_in": "r²SCAN", "starting_structure": "a guess, made by putting other elements into a known structure and scaling its cell"}, "values": {"unscreened_plasma_energy_of_free_electrons_eV": 3.03, "polarisation_of_plasmon_and_onset": "none, as they are those of the mean ε", "lowest_plasmon_eV": 17.01, "interband_onset_eV": null, "reflectance_percent": {"450 nm": 48, "550 nm": 55, "633 nm": 59, "650 nm": 60}, "permittivity_at_633_nm": {"ε1": -5.4, "ε2": 18}, "interband_ε2": {"0.5 eV": 115, "0.75 eV": 82, "1 eV": 55, "1.25 eV": 38, "1.5 eV": 27, "2 eV": 18, "3 eV": 14, "5 eV": 9.9}, "plasmonic_quality_−ε1/ε2_at_633_nm": 0.29, "colour_CIELAB": {"L*": 78, "a*": 1, "b*": 6, "C*": 6}, "sunlight_absorbed_by_an_opaque_piece_percent": 38, "daylight_through_a_10_nm_film_percent": 26, "width_of_hyperbolic_range_eV": 0.0, "absorption_of_a_small_sphere_in_water_um2_per_um3": {"400 to 700 nm": 16, "700 to 1350 nm": 4.4}, "mean_interband_ε2_from_800_to_2500_nm": 60}, "ground_state": {"method": "r²SCAN", "program": "dft", "energy_above_hull_meV_per_atom": 174, "magnetic_order": "none"}, "notes_on_the_results": {"notes": ["The DFT code found the electrons' ground state again for the spectrum, with its own PAW datasets, at the structure that an earlier build had relaxed. The spectrum's ε₁ includes, at each photon energy, the part from the empty bands above those that are summed, and from the atoms' cores where their datasets allow that.", "The free electrons' plasma energy is 3.03 eV (3.0 across c and 3.1 along c). The mean ε₁ first rises through zero at 0.33 eV, but with an ε₂ of 140 that is too damped to count as a plasmon. The lowest zero that is sharp, or has little loss, is the plasmon at 17.01 eV.", "The mean ε₂ of the transitions between bands is already over 1 at 0.3 eV, the lowest energy that is looked at, so no onset is given. A clear window, in which it stays under 1 just above the plasmon, is looked for only where the plasmon lies under 5 eV.", "At 633 nm, depending on the polarisation, it reflects 60% across c and 57% along c, a contrast of 3 points.", "The absorption of a small sphere of it in water has no strong, clear peak between 0.5 and 5 eV, but rises to 52 μm² per μm³ by 5 eV. The sphere's plasmon needs ε₁ near −3.5 and a small ε₂.", "From 3.09 eV to 3.75 eV, ε₁ is negative for one polarisation and positive for another, and that is the widest of several such stretches. But to count as hyperbolic it has to be larger in size than ε₂ in both, and no such range is 0.05 eV wide. Within that stretch it comes nearest at 3.21 eV, where ε is −0.97 + 14i across c and 1.1 + 15i along c.", "ε₁ only grazes zero at the plasmon of 17.01 eV, so a small change in ε₁ would remove that crossing. At energies just above the plasmon it stays under 0.01, and it turns negative again at 17.18 eV. Its widest positive stretch after that is from 17.69 eV to the spectrum's end, at 24.00 eV."]}, "run_times": {"this_property": ["r²SCAN single point with independent-particle optics (9 atoms, 320 k-points, 95 empty bands, k·p interpolation between 80 of the k-points): 24 s on 16 vCPUs (Intel Xeon)."]}}